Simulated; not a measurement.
{"material": "amorphous SiO₂/largely crystalline HfO₂ with an oxide layer of 50% Ba and 50% La, at 3.6×10¹⁴ cations/cm²", "family": "thinner and thicker dipole layers between amorphous silica and largely crystalline hafnia", "design": {"dopant": "La", "codopant": "Ba", "share": 50, "cations": 4}, "added_cations_1e14_per_cm2": {"Ba": 1.81, "La": 1.81}, "method": "Learned potentials made this structure. NEP89 quenched the two films, and PET-MAD relaxed them, and then, with every mass set to 25 u, melted the middle of the stack at 5000 K, held it at 3200 K for 4.5 ps, cooled it to 1400 K in 9 ps and then to 100 K, and relaxed it. r²SCAN at 500 eV (PAW, Γ point, dipole correction) then relaxed it for up to 12 steps, towards 0.12 eV/Å. Atoms tagged 0 stayed where the potentials put them, and those tagged 2 moved as one body. The undoped stacks' and crystalline oxides' values were calculated beforehand in the DFT code, with the same PAW files. A threshold shift is the vacuum step of a blank, which is the same stack with a layer of HfO₂, less this stack's. The blank's layer has as many cations as this one. What HSE06 adds to the blank is taken from a blank with eight. No cell was tested for whether bonds still join the silica to the hafnia.", "check_against_measurements": "At this dose the method failed its check. With La, Al and Y, mean shifts from the blank were 0.165 V off, where predicting no shift gives 0.166, though the three came out in the measured order. From the stack with no layer, which wasn't the check's zero, they were 0.05 V off. The measured values were interpolated or scaled from other doses, and the other elements and quantities are unchecked at this one. No measured shift was compared for Ba. Measured with La alone, in other stacks: −55 mV for each 10¹⁴/cm² (Suarez-Segovia et al., IEEE Electron Device Letters), and −0.35 V from a cap of unknown dose (Sato et al., VLSI Symposium 2008).", "limits": "There is no silicon channel, gate metal or fixed charge, and the layer was put at the interface by hand. The potentials have no explicit long-range electrostatics. PET-MAD's energies favour large dipoles more than r²SCAN's do, so it probably exaggerates differences between layers. The slab's free faces can set its gap. The melt's height is fixed by an assumed volume for each oxide, which the added thickness mostly repeats.", "note": "This is one small glass. Its step scatters from glass to glass by 0.6 to 1.2 V, depending on the layer, so only the mean of many is a prediction. A state's shares are as the DFT code divides it among the atoms, and another division would give other shares.", "zero_of_the_shifts": "The blank only adds HfO₂ to HfO₂, which should shift nothing, yet its vacuum step lies 0.21 ± 0.05 V from that of the stack with no layer, for an unknown cause. So the zero of these shifts is unsure by about that much, and those from the blank were mostly more negative than the measured ones.", "threshold_shift_of_all_cells_V": {"mean": -0.642, "standard_error": 0.069, "cells": 128, "mean_from_the_stack_with_no_layer": -0.429}, "r2SCAN": {"vacuum_step_hafnia_less_silica_eV": -0.452, "slab_gap_eV": 3.774, "highest_filled_state_shares": {"O": 0.95, "Si": 0.0, "Hf": 0.04, "Ba": 0.0, "La": 0.0}, "lowest_empty_state_shares": {"O": 0.49, "Si": 0.0, "Hf": 0.5, "Ba": 0.0, "La": 0.01}, "threshold_shift_V": -1.539, "largest_force_left_eV_per_angstrom": 0.528, "dopants": {"Ba": {"effective_coordination_number": 4.68, "oxygen_bond_angstrom": 2.742, "share_of_its_oxygens_on_Si": 0.6, "share_of_its_oxygens_on_Hf": 0.8}, "La": {"effective_coordination_number": 6.37, "oxygen_bond_angstrom": 2.501, "share_of_its_oxygens_on_Si": 0.38, "share_of_its_oxygens_on_Hf": 0.85}}, "Si_O_Si_bridges": 43, "oxygens_on_one_Si": 10, "O_O_bonds": 0}, "structure_from_the_learned_potentials": {"cell_angstrom": [10.5, 10.5, 28.0], "elements": "O O O Si O O O Si Si Si O O O O Si O O O O O O O O O O Si Si O O O Si Si O Si O O Si O O O Si Si Si O Si O O Si O O O O O O O O Si O Si O O Si Si O Si O Si Si O Si O O O Hf O O Hf O O Hf O O O Hf O O Hf Hf Hf O O Hf Hf O O O Hf Hf O O O O O O O Hf O Hf Hf Hf O O O O O O O Hf O O Hf O O Hf O Hf O O O Hf Hf O Hf O O O O O O O O Hf Hf O O O Ba O La O La Ba O", "tags": "100111011010110110000010100110101110001000001010011100100010110000110111221221111112122221112211212222122111121212221111221121111111212112222121111111111", "positions_angstrom": [[4.685, 10.366, 10.806], [8.244, 7.063, 5.017], [1.873, 1.411, 6.836], [8.074, 8.159, 15.22], [4.994, 5.928, 10.474], [2.349, 6.206, 9.989], [1.326, 9.439, 7.105], [6.343, 5.038, 10.334], [9.807, 2.645, 9.449], [7.905, 9.722, 8.312], [3.218, 5.647, 12.419], [9.821, 8.393, 6.295], [7.126, 0.451, 11.804], [9.186, 9.133, 15.905], [4.308, 3.884, 6.226], [2.153, 0.541, 11.632], [5.859, 3.538, 9.834], [9.495, 9.501, 8.642], [7.973, 9.884, 5.102], [5.726, 4.216, 5.502], [7.394, 2.097, 5.369], [3.8, 10.243, 7.33], [9.85, 0.537, 11.857], [7.485, 3.846, 7.419], [7.317, 5.767, 9.228], [7.238, 3.66, 5.806], [0.405, 1.994, 6.586], [0.536, 2.399, 10.481], [7.223, 4.947, 11.677], [1.698, 5.361, 7.572], [5.807, 8.201, 13.609], [2.68, 9.256, 7.953], [3.377, 3.876, 10.359], [3.09, 9.928, 10.883], [8.544, 1.764, 9.985], [7.784, 0.582, 7.432], [1.443, 4.853, 6.042], [3.001, 4.612, 5.531], [0.878, 7.743, 13.017], [8.394, 4.509, 5.027], [8.338, 4.94, 8.277], [3.43, 1.327, 7.226], [1.965, 6.646, 8.511], [0.536, 7.417, 8.568], [6.195, 9.84, 11.06], [4.382, 4.26, 7.829], [9.38, 4.209, 9.302], [0.031, 8.687, 7.698], [7.431, 8.528, 7.274], [2.392, 9.825, 9.42], [4.313, 8.756, 13.803], [6.902, 9.031, 14.507], [0.649, 3.451, 5.949], [0.347, 5.81, 5.238], [7.029, 9.564, 9.66], [4.195, 2.248, 6.138], [9.213, 5.822, 5.554], [9.158, 5.789, 7.18], [7.276, 3.918, 12.973], [9.852, 1.128, 5.705], [5.875, 6.652, 13.974], [0.795, 1.418, 11.782], [8.248, 0.815, 5.878], [3.086, 7.684, 7.893], [8.273, 8.459, 5.859], [10.147, 2.132, 7.981], [3.48, 5.435, 10.856], [4.365, 3.34, 9.18], [3.798, 1.894, 8.698], [8.427, 1.351, 11.554], [2.996, 8.479, 11.484], [6.297, 8.515, 11.997], [9.21, 0.989, 20.707], [5.287, 9.825, 21.408], [8.469, 4.626, 17.245], [4.013, 2.683, 22.605], [5.486, 6.146, 21.095], [5.037, 9.678, 19.262], [9.543, 7.872, 20.346], [9.952, 3.198, 14.234], [2.219, 6.863, 15.042], [8.898, 1.537, 14.685], [3.254, 1.983, 18.454], [2.906, 7.708, 22.352], [0.332, 3.397, 15.944], [1.118, 4.359, 20.912], [5.38, 2.612, 21.065], [7.84, 0.946, 22.243], [0.449, 6.355, 20.895], [0.514, 0.663, 16.562], [0.542, 2.412, 19.09], [7.786, 1.094, 18.931], [2.666, 4.362, 22.215], [3.467, 9.663, 22.8], [8.713, 3.58, 20.331], [7.251, 6.69, 20.003], [0.048, 2.557, 21.172], [3.21, 8.638, 18.84], [6.086, 8.094, 21.897], [6.935, 5.933, 22.592], [3.872, 4.266, 20.57], [6.401, 4.331, 20.688], [1.273, 9.7, 19.123], [8.8, 9.467, 22.206], [1.212, 8.303, 21.442], [0.216, 6.515, 14.526], [2.063, 4.431, 17.942], [1.609, 0.895, 18.134], [10.452, 3.976, 17.797], [8.061, 7.567, 21.767], [5.787, 2.315, 18.94], [9.209, 2.616, 22.725], [0.384, 4.902, 13.562], [1.535, 2.692, 22.777], [1.637, 6.117, 22.656], [1.19, 0.7, 21.237], [4.724, 2.408, 16.46], [4.891, 0.794, 17.73], [8.334, 2.729, 12.39], [3.884, 7.394, 17.562], [10.298, 9.796, 20.644], [3.94, 7.736, 20.694], [9.837, 5.571, 19.168], [4.138, 3.738, 17.916], [6.224, 0.003, 22.983], [2.871, 7.488, 13.217], [5.851, 4.934, 18.148], [8.888, 7.341, 14.05], [9.046, 9.974, 18.805], [2.392, 6.204, 17.018], [9.072, 0.631, 16.328], [0.289, 6.165, 16.554], [7.972, 4.259, 22.09], [7.65, 7.183, 16.426], [6.503, 0.884, 20.678], [1.622, 7.119, 18.85], [3.905, 4.936, 16.247], [6.734, 2.698, 22.573], [9.365, 5.992, 22.103], [3.89, 0.886, 20.729], [4.091, 5.974, 22.614], [7.694, 4.914, 19.009], [2.766, 1.082, 22.376], [6.925, 0.376, 17.297], [8.241, 4.435, 14.177], [8.887, 2.168, 17.751], [9.365, 7.987, 11.581], [0.922, 2.249, 13.134], [6.432, 5.222, 15.761], [5.848, 3.583, 13.555], [9.644, 7.718, 17.959], [3.376, 3.354, 14.217], [3.215, 10.16, 17.421]]}, "structure_after_r2SCAN": {"cell_angstrom": [10.5, 10.5, 28.0], "elements": "O O O Si O O O Si Si Si O O O O Si O O O O O O O O O O Si Si O O O Si Si O Si O O Si O O O Si Si Si O Si O O Si O O O O O O O O Si O Si O O Si Si O Si O Si Si O Si O O O Hf O O Hf O O Hf O O O Hf O O Hf Hf Hf O O Hf Hf O O O Hf Hf O O O O O O O Hf O Hf Hf Hf O O O O O O O Hf O O Hf O O Hf O Hf O O O Hf Hf O Hf O O O O O O O O Hf Hf O O O Ba O La O La Ba O", "tags": "100111011010110110000010100110101110001000001010011100100010110000110111221221111112122221112211212222122111121212221111221121111111212112222121111111111", "positions_angstrom": [[4.621, 10.35, 10.812], [8.244, 7.063, 5.017], [1.873, 1.411, 6.836], [8.359, 8.388, 15.118], [4.962, 5.961, 10.38], [2.302, 6.242, 10.011], [1.326, 9.439, 7.105], [6.312, 5.062, 10.318], [9.828, 2.671, 9.45], [7.905, 9.722, 8.312], [3.29, 5.684, 12.411], [9.821, 8.393, 6.295], [7.037, 0.59, 11.756], [9.359, 9.382, 15.923], [4.308, 3.884, 6.226], [2.016, 0.443, 11.655], [5.836, 3.544, 9.847], [9.495, 9.501, 8.642], [7.973, 9.884, 5.102], [5.726, 4.216, 5.502], [7.394, 2.097, 5.369], [3.8, 10.243, 7.33], [9.809, 0.657, 11.942], [7.485, 3.846, 7.419], [7.302, 5.749, 9.209], [7.238, 3.66, 5.806], [0.405, 1.994, 6.586], [0.566, 2.405, 10.463], [7.121, 4.978, 11.698], [1.698, 5.361, 7.572], [5.901, 8.492, 13.572], [2.68, 9.256, 7.953], [3.342, 3.917, 10.33], [3.061, 9.852, 10.969], [8.552, 1.844, 10.022], [7.784, 0.582, 7.432], [1.443, 4.853, 6.042], [3.001, 4.612, 5.531], [1.386, 8.012, 13.629], [8.394, 4.509, 5.027], [8.338, 4.94, 8.277], [3.43, 1.327, 7.226], [1.965, 6.646, 8.511], [0.536, 7.417, 8.568], [6.179, 9.914, 11.024], [4.382, 4.26, 7.829], [9.416, 4.232, 9.276], [0.031, 8.687, 7.698], [7.431, 8.528, 7.274], [2.388, 9.711, 9.473], [4.452, 9.165, 13.773], [7.152, 9.164, 14.354], [0.649, 3.451, 5.949], [0.347, 5.81, 5.238], [6.972, 9.66, 9.611], [4.195, 2.248, 6.138], [9.213, 5.822, 5.554], [9.158, 5.789, 7.18], [7.221, 4.01, 13.024], [9.852, 1.128, 5.705], [5.533, 6.963, 13.949], [0.78, 1.497, 11.821], [8.248, 0.815, 5.878], [3.086, 7.684, 7.893], [8.273, 8.459, 5.859], [10.147, 2.132, 7.981], [3.47, 5.473, 10.85], [4.349, 3.349, 9.187], [3.798, 1.894, 8.698], [8.378, 1.449, 11.591], [2.935, 8.421, 11.641], [6.309, 8.608, 11.956], [9.62, 0.855, 20.789], [5.696, 9.692, 21.49], [8.683, 5.062, 17.249], [4.423, 2.549, 22.688], [5.896, 6.012, 21.177], [5.414, 9.542, 19.324], [9.93, 7.749, 20.396], [10.013, 3.523, 14.173], [2.595, 6.298, 15.02], [9.08, 1.826, 14.833], [3.602, 1.903, 18.665], [3.316, 7.574, 22.434], [0.426, 4.035, 15.831], [1.528, 4.225, 20.995], [5.79, 2.479, 21.147], [8.25, 0.812, 22.326], [0.858, 6.221, 20.977], [0.805, 1.102, 16.661], [0.875, 2.282, 19.188], [8.195, 1.099, 19.081], [3.076, 4.228, 22.297], [3.877, 9.529, 22.883], [9.092, 3.403, 20.425], [7.687, 6.5, 20.037], [0.458, 2.423, 21.254], [3.554, 8.538, 18.947], [6.495, 7.96, 21.979], [7.344, 5.8, 22.675], [4.282, 4.132, 20.652], [6.81, 4.198, 20.77], [1.64, 9.584, 19.159], [9.21, 9.333, 22.288], [1.622, 8.17, 21.525], [0.542, 6.574, 14.678], [2.284, 4.295, 17.948], [1.986, 0.817, 18.208], [10.792, 3.861, 17.911], [8.471, 7.434, 21.849], [6.192, 2.258, 19.063], [9.619, 2.482, 22.807], [0.292, 5.191, 13.339], [1.945, 2.558, 22.86], [2.046, 5.983, 22.738], [1.6, 0.566, 21.319], [5.015, 2.36, 16.639], [5.248, 0.746, 17.855], [8.27, 2.803, 12.464], [4.097, 7.476, 17.44], [10.707, 9.662, 20.726], [4.35, 7.602, 20.776], [10.255, 5.351, 19.199], [4.458, 3.664, 18.081], [6.634, -0.131, 23.065], [3.342, 7.463, 13.481], [6.147, 4.881, 18.285], [9.283, 7.572, 14.062], [9.394, 9.946, 18.86], [2.643, 6.171, 17.164], [9.352, 0.828, 16.394], [0.693, 6.824, 16.716], [8.382, 4.126, 22.173], [7.742, 7.433, 16.264], [6.913, 0.751, 20.761], [2.206, 6.859, 19.173], [4.239, 4.915, 16.49], [7.144, 2.564, 22.656], [9.774, 5.858, 22.185], [4.3, 0.753, 20.812], [4.501, 5.84, 22.696], [8.018, 4.686, 19.029], [3.175, 0.948, 22.458], [7.332, 0.452, 17.414], [8.204, 4.6, 14.185], [9.11, 2.42, 17.879], [10.464, 8.3, 11.687], [0.95, 2.424, 13.108], [6.523, 5.459, 15.886], [5.814, 3.72, 13.673], [9.453, 7.592, 18.014], [3.389, 3.58, 14.375], [3.57, 10.145, 17.508]]}, "run_times": ["melt and quench of 2 cells with the learned potential PET-MAD, 64 runs (153 atoms): 1,863 to 4,908 s each on 4 vCPUs (AMD EPYC, Intel Xeon).", "r²SCAN relaxation, 128 runs (153 atoms): 119 to 816 s each on 16 vCPUs (AMD EPYC, Intel Xeon).", "HSE06 single point, 4 runs (153 atoms): 329 to 444 s each on 16 vCPUs (AMD EPYC)."]}